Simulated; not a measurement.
{"material": "amorphous SiO₂/largely crystalline HfO₂ with an oxide layer of 50% Al and 50% Bi", "family": "dipole layers between amorphous silica and largely crystalline hafnia", "design": {"dopant": "Bi", "codopant": "Al", "share": 50}, "added_cations_1e14_per_cm2": {"Al": 3.63, "Bi": 3.63}, "method": "Learned potentials made this structure. NEP89 quenched the two films, and PET-MAD relaxed them, and then, with every mass set to 25 u, melted the middle of the stack at 5000 K, held it at 3200 K for 4.5 ps, cooled it to 1400 K in 9 ps and then to 100 K, and relaxed it. r²SCAN at 500 eV (PAW, Γ point, dipole correction) then relaxed it for up to 12 steps, towards 0.12 eV/Å. Atoms tagged 0 stayed where the potentials put them, and those tagged 2 moved as one body. The undoped stacks' and crystalline oxides' values were calculated beforehand in the DFT code, with the same PAW files. A threshold shift is the vacuum step of a blank, which is the same stack with a layer of HfO₂, less this stack's.", "check_against_measurements": "This method missed its check: for six elements, differences between mean shifts were 0.32 V off, where 0.25 was allowed and predicting no change gives 0.44. That supports a large change's direction, and not its size. The other quantities are unchecked. Measured with Al alone, in other stacks: +40 mV for each 10¹⁴/cm² (Suarez-Segovia et al., IEEE Electron Device Letters), and +0.12 V for 0.56 nm of its oxide (Zheng et al., IEEE Transactions on Electron Devices, 2022). No measured shift was compared for Bi.", "limits": "There is no silicon channel, gate metal or fixed charge, and the layer was put at the interface by hand. The potentials have no explicit long-range electrostatics. PET-MAD's energies favour large dipoles more than r²SCAN's do, so it probably exaggerates differences between layers. The slab's free faces can set its gap. The melt's height is fixed by an assumed volume for each oxide, which the added thickness mostly repeats.", "note": "This is one small glass. Its step scatters from glass to glass by 0.6 to 1.2 V, depending on the layer, so only the mean of many is a prediction. A state's shares are as the DFT code divides it among the atoms, and another division would give other shares.", "zero_of_the_shifts": "The blank only adds HfO₂ to HfO₂, which should shift nothing, yet its vacuum step lies 0.26 ± 0.05 V from that of the stack with no layer, for an unknown cause. So the zero of these shifts is unsure by about that much, and those from the blank were mostly more negative than the measured ones.", "threshold_shift_of_all_cells_V": {"mean": -0.333, "standard_error": 0.073, "cells": 126, "mean_from_the_stack_with_no_layer": -0.07}, "r2SCAN": {"vacuum_step_hafnia_less_silica_eV": -1.583, "slab_gap_eV": 3.349, "highest_filled_state_shares": {"O": 0.79, "Si": 0.01, "Hf": 0.02, "Bi": 0.16, "Al": 0.01}, "lowest_empty_state_shares": {"O": 0.45, "Si": 0.0, "Hf": 0.06, "Bi": 0.48, "Al": 0.01}, "threshold_shift_V": 0.492, "largest_force_left_eV_per_angstrom": 0.118, "dopants": {"Al": {"effective_coordination_number": 4.19, "oxygen_bond_angstrom": 1.804, "share_of_its_oxygens_on_Si": 0.2, "share_of_its_oxygens_on_Hf": 0.6}, "Bi": {"effective_coordination_number": 3.85, "oxygen_bond_angstrom": 2.234, "share_of_its_oxygens_on_Si": 0.31, "share_of_its_oxygens_on_Hf": 0.62}}, "Si_O_Si_bridges": 45, "oxygens_on_one_Si": 6, "O_O_bonds": 0}, "structure_from_the_learned_potentials": {"cell_angstrom": [10.5, 10.5, 29.0], "elements": "O O O Si O O Si Si O O O O O O Si O O Si Si O O O Si O O Si Si Si Si O O O Si Si O O O O O O O O O Si O Si O O O O O O Si Si Si O Si O Si O Si O O Si O Si Si O O O O O O O Hf Hf O O O Hf O O O Hf O Hf Hf O O O O Hf O Hf O O Hf O Hf O Hf O O Hf O Hf O O O O O O Hf O O O O Hf Hf Hf O O O O O Hf O Hf O O O Hf Hf Hf O O Hf O Hf O O O O O O O O O O Bi Bi O Bi O O Bi O Al Al Al O Al O O", "tags": "01010100010011000111100111110000001010000111001100110011100000001111001121211112211112222111111121111222212212222111221122211112121121122122112111111111111111111111", "positions_angstrom": [[1.491, 1.993, 8.89], [2.149, 4.294, 10.137], [9.067, 2.102, 5.384], [4.6, 9.07, 11.979], [9.126, 8.83, 7.541], [1.72, 6.006, 12.058], [10.117, 4.784, 8.265], [3.852, 3.66, 6.553], [1.049, 8.034, 7.608], [4.732, 8.606, 10.41], [8.272, 7.332, 5.541], [5.706, 0.946, 8.111], [9.211, 6.409, 11.834], [0.601, 10.075, 8.926], [5.2, 6.271, 7.167], [8.322, 10.027, 5.346], [3.523, 3.583, 8.113], [0.852, 0.832, 9.885], [2.782, 5.562, 10.902], [7.917, 4.053, 11.327], [8.944, 9.232, 11.89], [2.605, 4.09, 5.64], [10.39, 8.672, 8.544], [1.876, 0.64, 11.145], [10.203, 3.987, 12.456], [7.119, 2.632, 11.411], [8.612, 0.171, 11.144], [9.351, 4.779, 11.353], [1.323, 4.971, 6.015], [8.034, 4.657, 5.738], [4.728, 7.453, 6.161], [4.507, 6.543, 8.615], [7.152, 0.854, 8.862], [3.943, 8.838, 6.457], [2.689, 7.008, 10.082], [4.949, 4.838, 6.463], [9.982, 4.791, 9.854], [9.481, 3.463, 7.561], [6.614, 1.457, 5.665], [8.233, 0.871, 7.643], [0.058, 4.29, 5.275], [7.642, 10.202, 9.9], [4.104, 5.104, 11.684], [3.846, 7.845, 9.288], [1.112, 4.947, 7.643], [1.286, 8.006, 5.996], [9.894, 1.011, 10.595], [3.743, 2.169, 10.276], [4.82, 10.1, 6.03], [6.773, 6.34, 7.428], [5.851, 2.926, 12.319], [10.128, 7.914, 9.948], [9.26, 3.594, 5.944], [5.319, 1.043, 6.52], [2.714, 3.004, 9.344], [3.229, 8.38, 12.539], [3.294, 1.344, 11.612], [9.29, 6.03, 7.626], [9.034, 8.709, 5.917], [0.013, 8.662, 5.267], [8.076, 6.075, 6.544], [2.578, 8.879, 5.607], [1.52, 6.485, 5.518], [8.101, 0.973, 6.02], [7.869, 1.272, 12.104], [2.047, 7.391, 12.891], [9.87, 7.891, 11.55], [0.603, 8.134, 12.612], [3.565, 8.89, 8.036], [4.25, 2.17, 6.124], [4.34, 0.174, 11.983], [7.047, 2.17, 9.839], [6.523, 5.533, 23.026], [9.687, 3.678, 18.897], [3.811, 5.77, 23.126], [4.245, 9.075, 19.52], [2.743, 8.753, 18.267], [4.3, 4.32, 14.56], [10.004, 1.884, 17.071], [3.928, 1.867, 23.166], [7.835, 0.418, 23.168], [2.165, 0.976, 19.837], [7.18, 4.285, 19.909], [9.124, 1.619, 19.121], [4.858, 5.213, 17.416], [6.592, 7.46, 22.34], [1.029, 3.726, 21.557], [4.889, 7.483, 23.559], [10.109, 3.65, 23.145], [7.536, 5.256, 17.517], [2.349, 5.856, 17.636], [3.358, 5.658, 15.74], [4.862, 2.304, 17.284], [8.953, 8.963, 19.287], [7.846, 1.522, 20.77], [4.817, 7.106, 19.271], [9.185, 9.24, 22.961], [10.215, 7.375, 19.875], [3.565, 5.473, 19.323], [2.126, 6.717, 20.083], [0.315, 3.802, 17.186], [7.651, 8.218, 23.733], [7.938, 6.343, 21.195], [8.801, 5.27, 22.72], [5.318, 2.117, 21.733], [3.321, 2.218, 19.048], [2.342, 2.277, 22.084], [4.521, 5.557, 21.311], [7.713, 7.378, 18.744], [1.957, 5.183, 22.563], [2.606, 0.159, 23.325], [8.11, 9.174, 21.251], [6.013, 4.039, 21.578], [4.972, 0.539, 19.403], [2.936, 9.421, 21.045], [4.777, 3.676, 19.595], [9.884, 6.93, 23.206], [3.8, 9.097, 22.795], [6.006, 7.059, 17.512], [6.07, 0.482, 17.513], [4.258, 3.817, 23.64], [5.119, 0.178, 23.286], [7.646, 3.457, 22.624], [10.13, 5.907, 17.687], [7.202, 7.133, 15.85], [8.798, 5.644, 19.402], [5.616, 9.038, 17.864], [9.012, 1.962, 22.503], [4.297, 7.475, 16.179], [10.333, 0.512, 23.113], [1.641, 8.557, 16.012], [6.258, 3.789, 18.127], [6.455, 0.277, 21.66], [1.127, 7.388, 18.323], [10.118, 8.656, 17.618], [2.504, 7.51, 23.021], [1.314, 0.381, 21.592], [7.38, 2.198, 17.757], [0.921, 6.988, 21.814], [5.426, 8.931, 21.392], [10.379, 2.11, 20.992], [10.134, 5.202, 21.106], [0.463, 8.956, 21.929], [10.164, 0.011, 19.755], [3.983, 0.029, 16.339], [3.214, 2.418, 12.823], [2.181, 2.627, 17.417], [2.237, 3.881, 19.832], [9.631, 10.041, 15.056], [0.256, 5.277, 14.116], [3.379, 2.041, 15.677], [9.424, 4.43, 15.722], [8.769, 1.399, 15.378], [6.992, 0.11, 15.689], [5.84, 8.707, 12.925], [7.452, 8.753, 14.383], [9.676, 7.209, 15.271], [10.435, 8.714, 15.872], [8.752, 6.072, 16.346], [3.262, 8.914, 16.522], [7.842, 10.448, 18.503], [4.415, 3.784, 12.827], [1.636, 4.353, 15.571], [2.354, 6.706, 14.328]]}, "structure_after_r2SCAN": {"cell_angstrom": [10.5, 10.5, 29.0], "elements": "O O O Si O O Si Si O O O O O O Si O O Si Si O O O Si O O Si Si Si Si O O O Si Si O O O O O O O O O Si O Si O O O O O O Si Si Si O Si O Si O Si O O Si O Si Si O O O O O O O Hf Hf O O O Hf O O O Hf O Hf Hf O O O O Hf O Hf O O Hf O Hf O Hf O O Hf O Hf O O O O O O Hf O O O O Hf Hf Hf O O O O O Hf O Hf O O O Hf Hf Hf O O Hf O Hf O O O O O O O O O O Bi Bi O Bi O O Bi O Al Al Al O Al O O", "tags": "01010100010011000111100111110000001010000111001100110011100000001111001121211112211112222111111121111222212212222111221122211112121121122122112111111111111111111111", "positions_angstrom": [[1.491, 1.993, 8.89], [2.11, 4.288, 10.142], [9.067, 2.102, 5.384], [4.462, 9.064, 11.951], [9.126, 8.83, 7.541], [1.604, 6.073, 12.014], [10.117, 4.784, 8.265], [3.852, 3.66, 6.553], [1.049, 8.034, 7.608], [4.653, 8.598, 10.4], [8.272, 7.332, 5.541], [5.706, 0.946, 8.111], [9.041, 6.446, 11.753], [0.594, 10.071, 8.944], [5.2, 6.271, 7.167], [8.322, 10.027, 5.346], [3.523, 3.583, 8.113], [0.823, 0.846, 9.88], [2.689, 5.592, 10.899], [7.821, 4.09, 11.266], [8.811, 9.262, 11.862], [2.605, 4.09, 5.64], [10.39, 8.672, 8.544], [1.838, 0.653, 11.141], [10.073, 4.072, 12.465], [7.039, 2.669, 11.389], [8.557, 0.217, 11.139], [9.249, 4.82, 11.31], [1.323, 4.971, 6.015], [8.034, 4.657, 5.738], [4.728, 7.453, 6.161], [4.507, 6.543, 8.615], [7.152, 0.854, 8.862], [3.943, 8.838, 6.457], [2.623, 6.993, 10.017], [4.949, 4.838, 6.463], [9.959, 4.793, 9.852], [9.481, 3.463, 7.561], [6.614, 1.457, 5.665], [8.233, 0.871, 7.643], [0.058, 4.29, 5.275], [7.608, 10.21, 9.897], [4.008, 5.156, 11.704], [3.802, 7.827, 9.268], [1.112, 4.947, 7.643], [1.286, 8.006, 5.996], [9.855, 1.029, 10.588], [3.73, 2.173, 10.264], [4.82, 10.1, 6.03], [6.773, 6.34, 7.428], [5.781, 2.984, 12.318], [10.06, 7.919, 9.923], [9.26, 3.594, 5.944], [5.319, 1.043, 6.52], [2.7, 3.016, 9.34], [3.038, 8.456, 12.454], [3.26, 1.344, 11.584], [9.29, 6.03, 7.626], [9.034, 8.709, 5.917], [0.013, 8.662, 5.267], [8.076, 6.075, 6.544], [2.578, 8.879, 5.607], [1.52, 6.485, 5.518], [8.101, 0.973, 6.02], [7.804, 1.32, 12.096], [1.859, 7.478, 12.84], [9.71, 7.922, 11.497], [0.42, 8.184, 12.554], [3.565, 8.89, 8.036], [4.25, 2.17, 6.124], [4.305, 0.181, 11.966], [7.011, 2.176, 9.828], [6.051, 5.703, 22.823], [9.264, 3.852, 18.727], [3.338, 5.94, 22.923], [3.772, 9.245, 19.3], [2.317, 8.867, 17.967], [4.019, 4.317, 14.541], [9.615, 2.081, 16.906], [3.455, 2.038, 22.962], [7.362, 0.589, 22.965], [1.721, 1.146, 19.64], [6.746, 4.445, 19.721], [8.693, 1.797, 18.94], [4.469, 5.384, 17.273], [6.12, 7.631, 22.136], [0.556, 3.896, 21.354], [4.417, 7.653, 23.356], [9.636, 3.82, 22.942], [7.148, 5.401, 17.342], [1.947, 6.013, 17.457], [3.041, 5.745, 15.656], [4.433, 2.482, 17.109], [8.569, 9.16, 19.082], [7.376, 1.692, 20.561], [4.393, 7.281, 19.086], [8.713, 9.411, 22.758], [9.778, 7.552, 19.728], [3.167, 5.629, 19.153], [1.719, 6.878, 19.926], [-0.062, 3.959, 17.06], [7.179, 8.389, 23.529], [7.466, 6.513, 20.992], [8.329, 5.44, 22.516], [4.846, 2.287, 21.529], [2.901, 2.378, 18.884], [1.869, 2.447, 21.88], [4.049, 5.727, 21.108], [7.366, 7.56, 18.499], [1.484, 5.353, 22.36], [2.133, 0.329, 23.122], [7.638, 9.344, 21.047], [5.54, 4.209, 21.374], [4.523, 0.702, 19.212], [2.462, 9.575, 20.831], [4.358, 3.844, 19.418], [9.412, 7.1, 23.002], [3.328, 9.267, 22.592], [5.605, 7.252, 17.338], [5.636, 0.638, 17.297], [3.786, 3.988, 23.437], [4.646, 0.348, 23.082], [7.174, 3.627, 22.421], [9.742, 6.084, 17.56], [6.847, 7.279, 15.695], [8.347, 5.808, 19.228], [5.244, 9.202, 17.731], [8.54, 2.132, 22.299], [3.918, 7.626, 16.027], [9.861, 0.683, 22.91], [1.364, 9.157, 15.455], [5.856, 3.947, 17.938], [5.982, 0.447, 21.456], [0.711, 7.497, 18.226], [9.904, 8.891, 17.465], [2.032, 7.681, 22.818], [0.842, 0.551, 21.389], [6.973, 2.366, 17.521], [0.448, 7.158, 21.611], [4.953, 9.102, 21.189], [9.904, 2.296, 20.796], [9.668, 5.373, 20.91], [-0.01, 9.127, 21.725], [9.737, 0.202, 19.613], [3.715, 0.19, 16.196], [3.155, 2.425, 12.785], [1.773, 2.79, 17.259], [1.798, 4.061, 19.638], [9.222, 10.313, 14.955], [-0.056, 5.479, 14.041], [2.953, 2.17, 15.488], [9.07, 4.66, 15.576], [8.308, 1.642, 15.232], [6.588, 0.299, 15.502], [5.634, 8.598, 12.914], [7.249, 8.895, 14.292], [9.35, 7.496, 15.214], [10.178, 9.036, 15.693], [8.386, 6.29, 16.218], [2.884, 9.109, 16.242], [7.472, 10.618, 18.268], [4.308, 3.818, 12.81], [1.289, 4.483, 15.41], [2.064, 6.844, 14.308]]}, "run_times": ["melt and quench of 2 cells with the learned potential PET-MAD, 64 runs (164 atoms): 3,528 to 5,524 s each on 4 vCPUs (AMD EPYC).", "r²SCAN relaxation, 128 runs (164 atoms): 132 to 892 s each on 16 vCPUs (AMD EPYC, Intel Xeon).", "HSE06 single point, 4 runs (164 atoms): 434 to 742 s each on 16 vCPUs (AMD EPYC, Intel Xeon)."]}